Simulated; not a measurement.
{"formula": "Ba2MgF6", "space_group": "I4/mmm", "property": "Seebeck coefficient against doping and temperature", "of": {"carriers": "electrons"}, "method": {"name": "Boltzmann equation at a constant relaxation time, on HSE06's bands with spin–orbit coupling", "program": "The DFT code and BoltzTraP2 26.3.1", "known_error": "In our only tests with gaps over 1 eV in r²SCAN, on three oxides and TiCoSb, whose gaps reach 2.2 eV, it fell short of all 14 measured coefficients, typically by a third. Our tests had bands that were fitted to HSE06's levels at fewer k-points. Our checks add no k-points between the lines that a note describes, so a value can occasionally be off by several times what they show, above all where many bands cross near an edge, as in a supercell."}, "notes": ["Each mass is that of one parabolic band with as many electrons and the same conductivity or Seebeck coefficient.", "The values without an axis are for grains of all orientations side by side.", "While one sign of carrier conducts, the coefficient depends on how the relaxation time changes with energy, and not on its length. The second set of values has scattering in proportion to the density of states, which in doped crystals missed measurements by more, nearly always falling short, and sometimes had the wrong sign.", "Doping only moves the Fermi level in the static crystal's bands, which is crude at 10²¹ per cm³. Phonon drag and polarons are left out, and whether the crystal can be so doped or so heated isn't calculated.", "The remaining notes are on the crystal's structure and ground state.", "The gap of a halide in r²SCAN is typically 25 to 35% too narrow, by our tests."], "structure": {"cell": {"a": 4.034, "c": 16.385}, "sites": [["Ba", "4e", 0, 0, 0.3495], ["Mg", "2a", 0, 0, 0], ["F", "4c", 0, 0.5, 0], ["F", "4d", 0, 0.5, 0.25], ["F", "4e", 0, 0, 0.1174]], "relaxed_in": "r²SCAN", "starting_structure": "a calculated one, made by putting other elements into a structure from the Materials Project or the Crystallography Open Database and relaxing it with the learned potential PET-OMat"}, "values": {"net_doping_per_cm3": [1e+18, 1e+19, 1e+20, 1e+21], "seebeck_coefficient_microvolt_per_K": {"300 K": [-442, -249, -92, -31], "600 K": [-541, -344, -167, -59], "900 K": [-605, -408, -222, -83]}, "seebeck_coefficient_with_scattering_by_density_of_states_microvolt_per_K": {"300 K": [-396, -205, -56, -18], "600 K": [-481, -285, -107, -31], "900 K": [-534, -337, -152, -43]}, "seebeck_coefficient_by_axis_microvolt_per_K": {"a": {"300 K": [-443, -250, -93, -32], "600 K": [-543, -347, -170, -62], "900 K": [-610, -413, -227, -88]}, "c": {"300 K": [-439, -246, -88, -22], "600 K": [-531, -335, -154, -42], "900 K": [-586, -389, -201, -57]}}, "conductivity_over_relaxation_time_1e18_per_ohm_m_s": {"300 K": [0.043, 0.43, 4.2, 35], "600 K": [0.041, 0.41, 4.0, 35], "900 K": [0.04, 0.4, 3.9, 34]}, "conductivity_over_relaxation_time_by_axis_1e18_per_ohm_m_s": {"a": {"300 K": [0.049, 0.49, 4.8, 45], "600 K": [0.048, 0.48, 4.8, 44], "900 K": [0.047, 0.47, 4.7, 43]}, "c": {"300 K": [0.03, 0.29, 2.8, 17], "600 K": [0.028, 0.27, 2.6, 16], "900 K": [0.025, 0.25, 2.3, 15]}}, "fermi_level_above_the_conduction_band_bottom_eV": {"300 K": [-0.07, 0.0, 0.11, 0.41], "600 K": [-0.19, -0.07, 0.09, 0.4], "900 K": [-0.34, -0.16, 0.04, 0.39]}, "conductivity_mass_in_electron_masses": {"300 K": [0.66, 0.66, 0.68, 0.8], "600 K": [0.68, 0.68, 0.7, 0.81], "900 K": [0.71, 0.71, 0.72, 0.83]}, "seebeck_mass_in_electron_masses": {"300 K": [0.67, 0.67, 0.7, 1.0], "600 K": [0.72, 0.72, 0.77, 0.99], "900 K": [0.79, 0.79, 0.83, 0.97]}, "highest_power_factor_over_relaxation_time_1e10_W_per_m_K2_s": {"300 K": 3.9, "600 K": 14, "900 K": 26}, "doping_at_that_power_factor_per_cm3": {"300 K": 6e+20, "600 K": 5e+20, "900 K": 5e+20}, "seebeck_coefficient_at_that_power_factor_microvolt_per_K": {"300 K": -41, "600 K": -87, "900 K": -117}, "with_a_coefficient_of_at_least_100_microvolt_per_K": {"highest_power_factor_over_relaxation_time_1e10_W_per_m_K2_s": {"300 K": 3.6, "600 K": 13}, "doping_at_that_power_factor_per_cm3": {"300 K": 6e+19, "600 K": 3e+20}, "seebeck_coefficient_at_that_power_factor_microvolt_per_K": {"300 K": -121, "600 K": -101}}, "gap_of_these_bands_eV": 8.95}, "ground_state": {"method": "r²SCAN", "program": "dft", "energy_above_hull_meV_per_atom": 7, "magnetic_order": "none"}, "notes_on_the_results": {"notes": ["HSE06's levels were calculated at every k-point. A rough fit to them, from r²SCAN's bands, served only to choose the first of those k-points.", "The bands have a gap of 8.95 eV, against a gap of 7.60 eV in r²SCAN with spin–orbit coupling.", "Within 0.3 eV of their bottom, the conduction bands have minima at the zone-boundary point k = (0, 0, 1) (one valley), at Γ (one valley, 0.18 eV higher) and at a point near k = (0, 0, 0.27) (2 valleys, 0.28 eV higher). Here k is in the reciprocal axes of the conventional cell. Valleys with a barrier of under 15 meV between them count as one. Where two bands cross, the interpolation can make the crossing look like a valley.", "The sums count the calculated bands' states within 1.2 eV of the band edges, with BoltzTraP2's limit on the Fermi function's argument (fd._FD_XMAX) set to 60. For the second set, our script finds the mean squared velocity at each energy in bins of 0.005 meV, on up to eight randomly shifted k-meshes.", "BoltzTraP2 interpolated the bands from 317 k-points that symmetry leaves distinct, and misses further points near the edges by about 1 meV. The crystal's lattice planes lie up to 8.2 Å apart, so each k-point near a band edge was put on a line of 16 across the zone, at right angles to those planes. As a check, the sums were repeated with lines of half as many, and with a Fourier series that is smoother from one line to the next, each time with other random shifts. That changes the given tables of Seebeck coefficients and conductivities by 5% or less, with a coefficient's size taken as at least 86 μV/K and at most 500.", "The highest power factor is sought among the dopings of 10¹⁷ to 10²¹ per cm³ that give the coefficient the carriers' own sign, and leave the Fermi level within 0.5 eV of the gap. At 300 and 600 K its coefficient is under 100 μV/K in size, so the carriers' own conduction of heat would leave a poor thermoelectric."]}, "run_times": {"this_property": ["r²SCAN+SOC single point with band energies, 2 runs (9 atoms, 64 k-points): 11 s (bands at 48 k-points) and 18 s (bands at 127 k-points) on 16 vCPUs (AMD EPYC).", "r²SCAN+SOC single point with band energies, 3 runs (9 atoms, 64 k-points): from 10 s (bands at 7 k-points) to 13 s (bands at 12 k-points) on 4 vCPUs (AMD EPYC), summing to 34 s.", "Gaussian-process model of a hybrid's correction to the bands, 4 runs: 2 s each on 4 vCPUs (Intel Xeon), summing to 8 s.", "HSE06+SOC single point with band energies, 3 runs (9 atoms, 75 k-points, light settings): from 45 s (bands at 12 k-points) to 49 s (bands at 18 k-points) on 16 vCPUs (AMD EPYC), summing to 2.3 min.", "HSE06+SOC single point with band energies, 4 runs (9 atoms, 75 k-points, light settings): from 3.1 min (bands at 96 k-points) to 14 min (bands at 84 k-points) on 16 vCPUs (Intel Xeon), summing to 27 min.", "BoltzTraP2, band interpolation and Boltzmann transport, 3 runs (9 atoms, 15 bands): from 46 s (317 irreducible k-points) to 52 s (177 irreducible k-points) on 4 vCPUs (AMD EPYC), summing to 2.5 min.", "BoltzTraP2, band interpolation and search for valleys (9 atoms, 15 bands, 118 irreducible k-points): 6 s on 4 vCPUs (AMD EPYC).", "Together these used 8.1 vCPU-hours."]}}